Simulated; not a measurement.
{"formula": "Sb6O5F8", "space_group": "P1", "property": "spin–orbit splittings at the band edges", "method": {"name": "r²SCAN with spin–orbit coupling", "program": "dft", "known_error": "In our tests on 11 semiconductors with no atom heavier than tellurium, r²SCAN's split-off energies were typically 5% under the measured ones (in Carrier and Wei, arXiv:cond-mat/0403409), while its gaps are usually too narrow, and its spin splittings have had only one test against measurement (Sakano et al., arXiv:1205.3005)."}, "notes": ["The bands, and so the gap, were made self-consistent with spin–orbit coupling, with no atom moved.", "Coordinates of k are in the reciprocal axes of the conventional cell.", "The remaining notes are on the crystal's structure and ground state.", "The gap in r²SCAN+rVV10 is typically 20 to 30% too narrow, by our tests."], "caution": "The crystal's structure or ground state is in some doubt; see the notes after the results.", "values": {"r²SCAN_gap_without_the_coupling_eV": 3.6, "r²SCAN_gap_with_the_coupling_eV": 3.56, "valence_top_at": "Γ", "conduction_bottom_at": "near k = (0, 0.38, 0)", "valence_spin_splitting_meV": 0, "valence_spin_splitting_coefficient_α_eV_Å": "under 0.05", "conduction_spin_splitting_meV": 43, "conduction_spin_splitting_coefficient_α_eV_Å": 0.2}, "structure": {"cell": {"a": 4.159, "b": 5.947, "c": 13.111, "alpha": 83.32, "beta": 86.01, "gamma": 87.27}, "sites": [["Sb", "1a", 0, 0, 0], ["Sb", "1a", 0.0395, 1.0532, 0.2966], ["Sb", "1a", 0.4581, 0.4065, 0.8203], ["Sb", "1a", 0.5528, 0.3713, 0.142], ["Sb", "1a", 0.5599, 0.5384, 0.4972], ["Sb", "1a", 0.9662, 0.9947, 0.6958], ["O", "1a", 0.0618, 0.2623, 0.1582], ["O", "1a", 0.1014, 0.2141, 0.8782], ["O", "1a", 0.5921, 0.195, 0.722], ["O", "1a", 0.5546, 0.0978, 0.2433], ["O", "1a", 0.6017, 0.1884, 0.0221], ["F", "1a", 0.0708, 0.7775, 0.2305], ["F", "1a", 0.1358, 0.5195, 0.719], ["F", "1a", 0.0448, 0.5969, 0.4645], ["F", "1a", 0.5324, 0.8489, 0.4355], ["F", "1a", 0.6546, 0.8001, 0.6428], ["F", "1a", 0.588, 0.4421, 0.3608], ["F", "1a", 0.745, 0.8418, 0.9067], ["F", "1a", 1.0288, 0.1523, 0.5576]], "relaxed_in": "r²SCAN+rVV10", "starting_structure": "a calculated one from the Alexandria database"}, "ground_state": {"method": "r²SCAN+rVV10", "program": "dft", "energy_above_hull_meV_per_atom": 56, "magnetic_order": "none"}, "notes_on_the_results": {"notes": ["Without the coupling, neither edge is a threefold level that lies clear of the other bands, so no split-off energy is given.", "Spins at the valence edge: the band's two branches lie within 1 meV of each other. Near Γ they have no splitting that is linear in k, or one with a coefficient under 0.05 eV Å. The fit gives about 0.039, which is too small to be resolved here.", "Spins at the conduction edge: the band's two branches lie 43 meV apart. The edge lies 0.133 Å⁻¹ from the zone-boundary point k = (0, 0.5, 0), where time reversal makes them meet, and 11 meV lower than the band there. Near that point they part by 2αk, with a linear coefficient α of 0.20 eV Å roughly along [0 1 0], 0.11 roughly along [1 0 0], and next to nothing at right angles to both. The spins mix Rashba's pattern with Dresselhaus's. Their component along any one axis makes up at most 76% of their squared length, with each direction of k weighted by its splitting squared. Rashba's pattern makes up 31% of the spins' squared length, with the same weights.", "The remaining notes are on the crystal's structure and ground state.", "The crystal's relaxation moved far from the starting structure.", "Started from a learned potential's guess instead, DFT relaxes the crystal into another form, with space group P1 and 16.87 Å³ per atom, which is 11 meV per atom lower.", "Another structure of this formula, one from the Materials Project in space group P2_1/c, lies 21 meV per atom below the crystal."]}, "run_times": {"this_property": ["r²SCAN single point (19 atoms, 32 k-points): 19 s on 4 vCPUs (AMD EPYC).", "r²SCAN single point (19 atoms, 140 k-points): 20 s on 16 vCPUs (AMD EPYC).", "r²SCAN single point with band energies, 3 runs (19 atoms, 32 k-points): from 8 s (bands at 15 k-points) to 27 s (bands at 140 k-points) on 16 vCPUs (AMD EPYC), summing to 47 s.", "r²SCAN+SOC single point with band energies (19 atoms, 32 k-points, with a search for the band edges over many further k-points): 98 s on 16 vCPUs (AMD EPYC).", "Together these used 45 vCPU-minutes."]}}